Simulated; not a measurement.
{"material": "amorphous SiO₂/largely crystalline HfO₂ with an oxide layer of 50% Ge and 50% Mo", "family": "dipole layers between amorphous silica and largely crystalline hafnia", "design": {"dopant": "Mo", "codopant": "Ge", "share": 50}, "added_cations_1e14_per_cm2": {"Ge": 3.63, "Mo": 3.63}, "method": "Learned potentials made this structure. NEP89 quenched the two films, and PET-MAD relaxed them, and then, with every mass set to 25 u, melted the middle of the stack at 5000 K, held it at 3200 K for 4.5 ps, cooled it to 1400 K in 9 ps and then to 100 K, and relaxed it. r²SCAN at 500 eV (PAW, Γ point, dipole correction) then relaxed it for up to 12 steps, towards 0.12 eV/Å. Atoms tagged 0 stayed where the potentials put them, and those tagged 2 moved as one body. The undoped stacks' and crystalline oxides' values were calculated beforehand in the DFT code, with the same PAW files. A threshold shift is the vacuum step of a blank, which is the same stack with a layer of HfO₂, less this stack's.", "check_against_measurements": "This method missed its check: for six elements, differences between mean shifts were 0.32 V off, where 0.25 was allowed and predicting no change gives 0.44. That supports a large change's direction, and not its size. The other quantities are unchecked. No measured shift was compared for Ge. No measured shift was compared for Mo.", "limits": "There is no silicon channel, gate metal or fixed charge, and the layer was put at the interface by hand. The potentials have no explicit long-range electrostatics. PET-MAD's energies favour large dipoles more than r²SCAN's do, so it probably exaggerates differences between layers. The slab's free faces can set its gap. The melt's height is fixed by an assumed volume for each oxide, which the added thickness mostly repeats.", "note": "This is one small glass. Its step scatters from glass to glass by 0.6 to 1.2 V, depending on the layer, so only the mean of many is a prediction. A state's shares are as the DFT code divides it among the atoms, and another division would give other shares.", "zero_of_the_shifts": "The blank only adds HfO₂ to HfO₂, which should shift nothing, yet its vacuum step lies 0.26 ± 0.05 V from that of the stack with no layer, for an unknown cause. So the zero of these shifts is unsure by about that much, and those from the blank were mostly more negative than the measured ones.", "threshold_shift_of_all_cells_V": {"mean": -0.362, "standard_error": 0.067, "cells": 127, "mean_from_the_stack_with_no_layer": -0.097}, "r2SCAN": {"vacuum_step_hafnia_less_silica_eV": -1.594, "slab_gap_eV": 2.299, "highest_filled_state_shares": {"Si": 0.0, "O": 0.94, "Hf": 0.02, "Mo": 0.01, "Ge": 0.03}, "lowest_empty_state_shares": {"Si": 0.0, "O": 0.36, "Hf": 0.01, "Mo": 0.62, "Ge": 0.01}, "threshold_shift_V": -0.381, "largest_force_left_eV_per_angstrom": 0.074, "dopants": {"Ge": {"effective_coordination_number": 4.4, "oxygen_bond_angstrom": 1.79, "share_of_its_oxygens_on_Si": 0.24, "share_of_its_oxygens_on_Hf": 0.53}, "Mo": {"effective_coordination_number": 4.24, "oxygen_bond_angstrom": 1.809, "share_of_its_oxygens_on_Si": 0.12, "share_of_its_oxygens_on_Hf": 0.47}}, "Si_O_Si_bridges": 45, "oxygens_on_one_Si": 6, "O_O_bonds": 0}, "structure_from_the_learned_potentials": {"cell_angstrom": [10.5, 10.5, 30.0], "elements": "Si Si O O O Si O Si Si O O Si O O Si O O O O O O Si O O Si Si Si Si O O O Si O O O O Si O Si O O O O O Si O O O Si O O Si O Si O O Si O O O Si O Si O O O O O Si O Si O O O O Hf O Hf O Hf O O Hf O Hf Hf O O Hf O O O Hf O Hf O Hf O O O Hf O Hf O Hf Hf O Hf O O O O O O O O O O O O Hf O O O O Hf Hf O O Hf O O O Hf Hf Hf O Hf O O Hf O O O Mo Mo O O O Ge O O O O O O O O O Mo O O O Ge O Ge O Mo O O Ge O", "tags": "0110110001000111101101101011110110011101111111001001001110100000110001002121111122221222211212122111112211122121112121212212121212222122211122111111111111111111111111111111", "positions_angstrom": [[5.265, 9.789, 6.281], [7.558, 5.766, 9.342], [10.179, 7.694, 12.34], [4.364, 3.748, 6.686], [8.581, 5.169, 10.454], [9.407, 6.721, 13.408], [2.082, 4.79, 7.337], [4.171, 7.804, 8.294], [0.012, 1.104, 7.008], [3.047, 9.502, 12.058], [4.382, 6.175, 8.014], [0.307, 8.926, 6.016], [2.952, 1.602, 7.491], [8.553, 2.832, 12.966], [7.035, 9.887, 12.896], [6.394, 7.109, 17.683], [1.99, 9.463, 16.523], [5.263, 8.869, 7.659], [10.435, 3.542, 11.307], [6.441, 8.683, 11.999], [6.665, 4.502, 8.807], [2.944, 8.223, 11.027], [1.826, 2.947, 9.194], [0.81, 10.486, 6.12], [6.628, 7.049, 11.915], [8.231, 9.89, 6.253], [0.12, 7.61, 10.798], [4.059, 5.386, 11.711], [4.494, 4.517, 10.369], [0.64, 0.405, 12.259], [0.596, 0.721, 8.506], [6.963, 2.467, 12.615], [9.816, 5.158, 13.293], [3.448, 6.298, 5.645], [4.139, 8.991, 5.355], [6.781, 0.868, 12.335], [2.243, 0.428, 11.802], [8.616, 9.798, 13.239], [2.056, 1.378, 8.824], [1.446, 8.439, 10.442], [9.422, 8.144, 9.84], [9.845, 1.202, 14.961], [6.736, 6.803, 10.296], [6.022, 2.84, 13.919], [10.134, 4.779, 10.339], [2.897, 1.669, 12.628], [1.498, 8.148, 5.226], [10.365, 4.466, 8.813], [10.019, 3.623, 12.878], [6.758, 9.815, 5.595], [2.825, 8.132, 7.436], [5.707, 3.564, 9.772], [8.307, 6.558, 8.106], [2.994, 7.885, 5.828], [4.027, 8.257, 9.823], [2.534, 0.672, 10.2], [2.55, 3.08, 13.394], [8.932, 0.849, 6.645], [7.838, 6.763, 12.954], [9.318, 9.075, 5.327], [3.603, 5.219, 6.906], [0.397, 2.699, 6.898], [4.455, 2.186, 7.293], [5.073, 0.924, 6.456], [6.478, 3.08, 11.158], [0.548, 6.067, 10.599], [5.297, 2.321, 8.692], [10.45, 8.149, 7.435], [1.056, 3.74, 8.006], [3.109, 6.715, 11.598], [9.045, 8.014, 8.264], [8.076, 9.159, 7.686], [2.104, 5.629, 24.715], [7.398, 2.155, 19.156], [9.1, 5.629, 24.711], [9.231, 8.978, 18.963], [9.361, 0.089, 17.682], [3.862, 5.592, 20.599], [7.799, 7.506, 19.717], [5.556, 2.954, 19.331], [9.093, 2.82, 24.771], [2.099, 0.379, 24.721], [0.351, 1.671, 24.349], [0.355, 0.417, 22.765], [9.181, 3.199, 19.256], [9.106, 9.508, 23.251], [9.105, 0.38, 24.723], [0.35, 3.143, 22.963], [3.852, 6.919, 24.347], [4.552, 5.967, 16.112], [5.654, 4.425, 21.069], [5.601, 8.069, 24.774], [7.184, 5.838, 20.607], [5.597, 0.378, 24.707], [3.391, 0.244, 17.338], [7.36, 0.412, 22.765], [2.103, 4.256, 23.244], [5.582, 1.742, 20.968], [2.076, 4.54, 21.139], [2.289, 1.712, 20.511], [5.834, 8.466, 19.284], [7.264, 9.881, 19.085], [9.097, 4.254, 23.245], [7.338, 5.665, 22.765], [0.487, 5.782, 20.642], [3.9, 0.435, 20.633], [2.008, 6.899, 15.603], [5.595, 4.259, 23.248], [2.104, 2.821, 24.772], [5.458, 6.972, 20.661], [2.102, 8.071, 24.773], [0.731, 9.806, 19.151], [2.077, 9.695, 21.189], [3.787, 3.931, 19.365], [7.356, 8.389, 22.962], [9.12, 1.902, 20.945], [5.597, 5.627, 24.726], [9.163, 9.853, 20.936], [3.84, 0.41, 22.76], [2.302, 1.832, 17.459], [5.603, 9.5, 23.244], [5.594, 2.819, 24.772], [2.351, 7.007, 20.64], [3.853, 8.386, 22.954], [5.215, 9.395, 17.27], [3.847, 1.67, 24.341], [1.951, 3.09, 18.921], [3.849, 3.133, 22.946], [9.019, 4.808, 20.899], [7.351, 6.918, 24.349], [0.355, 8.389, 22.952], [0.356, 5.666, 22.76], [7.344, 3.139, 22.952], [0.414, 0.687, 20.659], [0.355, 6.923, 24.343], [2.104, 9.507, 23.246], [3.856, 5.662, 22.763], [7.418, 0.722, 20.655], [5.455, 3.517, 16.838], [5.592, 9.66, 21.037], [7.347, 1.673, 24.343], [9.107, 8.069, 24.775], [2.315, 4.634, 17.325], [4.117, 6.352, 18.599], [6.186, 5.487, 17.02], [0.764, 8.232, 15.891], [7.378, 5.382, 15.86], [3.507, 9.363, 19.169], [3.336, 3.113, 14.821], [10.145, 0.031, 13.679], [6.127, 9.729, 14.279], [0.043, 7.581, 19.936], [0.237, 1.996, 19.137], [4.678, 0.972, 15.879], [4.511, 1.239, 18.799], [3.171, 4.349, 12.584], [9.88, 7.221, 14.86], [5.414, 6.048, 12.375], [10.116, 8.118, 17.208], [6.444, 10.02, 16.05], [0.915, 3.138, 13.611], [0.666, 9.344, 14.421], [9.169, 2.951, 17.219], [1.846, 8.475, 19.702], [7.303, 1.111, 16.18], [4.945, 2.65, 15.351], [0.367, 4.519, 19.095], [2.98, 6.206, 17.163], [1.921, 7.393, 18.091], [7.698, 8.941, 16.314], [9.097, 1.36, 16.571], [6.847, 4.75, 18.783]]}, "structure_after_r2SCAN": {"cell_angstrom": [10.5, 10.5, 30.0], "elements": "Si Si O O O Si O Si Si O O Si O O Si O O O O O O Si O O Si Si Si Si O O O Si O O O O Si O Si O O O O O Si O O O Si O O Si O Si O O Si O O O Si O Si O O O O O Si O Si O O O O Hf O Hf O Hf O O Hf O Hf Hf O O Hf O O O Hf O Hf O Hf O O O Hf O Hf O Hf Hf O Hf O O O O O O O O O O O O Hf O O O O Hf Hf O O Hf O O O Hf Hf Hf O Hf O O Hf O O O Mo Mo O O O Ge O O O O O O O O O Mo O O O Ge O Ge O Mo O O Ge O", "tags": "0110110001000111101101101011110110011101111111001001001110100000110001002121111122221222211212122111112211122121112121212212121212222122211122111111111111111111111111111111", "positions_angstrom": [[5.265, 9.789, 6.281], [7.579, 5.738, 9.324], [10.168, 7.599, 12.281], [4.364, 3.748, 6.686], [8.602, 5.165, 10.45], [9.398, 6.595, 13.306], [2.082, 4.79, 7.337], [4.171, 7.804, 8.294], [0.012, 1.104, 7.008], [3.1, 9.457, 12.035], [4.382, 6.175, 8.014], [0.307, 8.926, 6.016], [2.952, 1.602, 7.491], [8.603, 2.692, 12.887], [7.102, 9.808, 12.71], [6.572, 6.848, 17.368], [2.162, 9.166, 16.269], [5.263, 8.869, 7.659], [10.453, 3.456, 11.237], [6.468, 8.612, 11.846], [6.665, 4.502, 8.807], [2.967, 8.177, 11.02], [1.826, 2.943, 9.196], [0.81, 10.486, 6.12], [6.619, 6.982, 11.862], [8.231, 9.89, 6.253], [0.148, 7.558, 10.756], [4.058, 5.339, 11.696], [4.5, 4.475, 10.359], [0.697, 0.312, 12.145], [0.596, 0.721, 8.506], [7.029, 2.357, 12.494], [9.785, 5.038, 13.162], [3.448, 6.298, 5.645], [4.139, 8.991, 5.355], [6.863, 0.778, 12.131], [2.299, 0.368, 11.734], [8.672, 9.679, 13.058], [2.056, 1.378, 8.824], [1.472, 8.4, 10.435], [9.44, 8.123, 9.832], [9.958, 1.004, 14.789], [6.709, 6.735, 10.253], [6.075, 2.686, 13.787], [10.147, 4.744, 10.34], [2.932, 1.618, 12.547], [1.498, 8.148, 5.226], [10.365, 4.466, 8.813], [10.048, 3.498, 12.809], [6.758, 9.815, 5.595], [2.825, 8.132, 7.436], [5.72, 3.549, 9.753], [8.307, 6.558, 8.106], [2.994, 7.885, 5.828], [4.048, 8.238, 9.822], [2.591, 0.625, 10.143], [2.576, 3.005, 13.334], [8.932, 0.849, 6.645], [7.821, 6.699, 12.913], [9.318, 9.075, 5.327], [3.603, 5.219, 6.906], [0.397, 2.699, 6.898], [4.455, 2.186, 7.293], [5.073, 0.924, 6.456], [6.531, 3.054, 11.095], [0.589, 6.017, 10.578], [5.297, 2.321, 8.692], [10.45, 8.149, 7.435], [1.056, 3.74, 8.006], [3.116, 6.67, 11.579], [9.045, 8.014, 8.264], [8.076, 9.159, 7.686], [2.282, 5.309, 24.412], [7.57, 1.879, 18.898], [9.277, 5.309, 24.409], [9.386, 8.681, 18.706], [9.51, -0.149, 17.484], [4.037, 5.278, 20.289], [7.961, 7.218, 19.424], [5.729, 2.664, 19.027], [9.27, 2.499, 24.468], [2.276, 0.058, 24.418], [0.528, 1.35, 24.046], [0.532, 0.097, 22.463], [9.35, 2.924, 19.026], [9.284, 9.188, 22.949], [9.282, 0.06, 24.42], [0.528, 2.823, 22.66], [4.029, 6.598, 24.045], [4.696, 5.696, 15.782], [5.831, 4.122, 20.773], [5.779, 7.748, 24.472], [7.348, 5.543, 20.304], [5.775, 0.058, 24.405], [3.53, -0.03, 17.071], [7.537, 0.091, 22.462], [2.28, 3.936, 22.941], [5.743, 1.441, 20.678], [2.241, 4.229, 20.836], [2.464, 1.397, 20.223], [5.988, 8.177, 18.986], [7.41, 9.594, 18.786], [9.275, 3.934, 22.943], [7.515, 5.345, 22.463], [0.664, 5.495, 20.35], [4.073, 0.136, 20.342], [2.111, 6.608, 15.303], [5.772, 3.938, 22.945], [2.282, 2.501, 24.469], [5.621, 6.663, 20.339], [2.279, 7.751, 24.471], [0.913, 9.522, 18.863], [2.257, 9.376, 20.897], [3.948, 3.613, 19.091], [7.534, 8.069, 22.66], [9.287, 1.591, 20.68], [5.774, 5.306, 24.423], [9.326, 9.551, 20.651], [4.017, 0.089, 22.457], [2.446, 1.548, 17.195], [5.78, 9.18, 22.942], [5.772, 2.499, 24.469], [2.531, 6.684, 20.316], [4.03, 8.065, 22.652], [5.356, 9.113, 17.0], [4.024, 1.349, 24.039], [2.106, 2.824, 18.643], [4.026, 2.813, 22.644], [9.186, 4.51, 20.615], [7.528, 6.598, 24.047], [0.532, 8.069, 22.65], [0.534, 5.346, 22.458], [7.522, 2.819, 22.65], [0.591, 0.391, 20.368], [0.532, 6.602, 24.041], [2.281, 9.187, 22.943], [4.034, 5.342, 22.461], [7.572, 0.426, 20.366], [5.564, 3.264, 16.668], [5.774, 9.355, 20.746], [7.525, 1.352, 24.041], [9.284, 7.748, 24.472], [2.452, 4.351, 17.05], [4.294, 5.99, 18.267], [6.304, 5.225, 16.734], [0.899, 7.958, 15.676], [7.484, 5.056, 15.57], [3.677, 9.052, 18.89], [3.402, 2.972, 14.734], [10.223, -0.173, 13.528], [6.202, 9.645, 14.082], [0.222, 7.308, 19.692], [0.412, 1.735, 18.886], [4.777, 0.746, 15.639], [4.682, 0.937, 18.517], [3.169, 4.305, 12.563], [9.939, 7.023, 14.749], [5.411, 5.999, 12.359], [10.296, 7.835, 17.03], [6.598, 9.808, 15.844], [0.946, 3.064, 13.555], [0.748, 9.127, 14.244], [9.328, 2.729, 17.0], [2.017, 8.177, 19.408], [7.421, 0.911, 16.042], [5.006, 2.438, 15.185], [0.529, 4.253, 18.81], [3.122, 5.914, 16.842], [2.099, 7.084, 17.811], [7.879, 8.737, 15.995], [9.216, 1.129, 16.391], [6.998, 4.493, 18.498]]}, "run_times": ["melt and quench of 2 cells with the learned potential PET-MAD, 64 runs (172 atoms): 2,213 to 8,244 s each on 4 vCPUs (AMD EPYC, Intel Xeon).", "r²SCAN relaxation, 128 runs (172 atoms): 115 to 1,035 s each on 16 vCPUs (AMD EPYC, Intel Xeon).", "HSE06 single point, 4 runs (172 atoms): 483 to 725 s each on 16 vCPUs (AMD EPYC, Intel Xeon)."]}